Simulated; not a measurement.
{"formula": "Cu2ZrF8", "space_group": "I222", "property": "surface energy and band edges", "of": {"face": "(0 1 1)", "termination": "F, with CuF at 0.63 Å beneath it as cut"}, "method": {"name": "r²SCAN on a slab, with HSE06 for the band edges that are marked so", "program": "dft", "known_error": "Magnets with a gap are untested, and on ten faces of other crystals ionisation energies were on average 0.8 eV too low in r²SCAN and 0.4 eV off in HSE06, and up to 1.7 and 1.1 too low."}, "notes": ["The slab was started in the crystal's magnetic order, and no other was tried at the face.", "The band edges are the crystal's own, and leave out the face's states in the gap.", "The moments are sizes, for each element's outermost atoms, however deep those lie. Each is within a sphere whose radius is about 0.4 of its atom's shortest bond, so a change in that bond at the face changes the value by that alone.", "The cut breaks 6.9 Cu–F (1.89 Å) bonds per nm², besides 6.9 Cu–F (2.60 Å) contacts, for the two new faces together.", "The slab's atoms weren't shaken in DFT, so any distortion that orders the orbitals at the face may have been missed. In our tests with a U on six faces whose ions have a choice of orbitals, shaking lowered two surface energies, by 12 and 23%.", "The slab is bare and stoichiometric. A learned potential (PET-OMat) chose its cut and starting positions, from which r²SCAN relaxed it, with its middle held. A reconstruction may have been missed.", "The remaining notes are on the crystal's structure and ground state.", "r²SCAN can choose the wrong magnetic order, or give one to a crystal that really has none."], "caution": "The crystal's structure or ground state is in some doubt; see the notes after the results.", "structure": {"cell": {"a": 5.18, "b": 5.412, "c": 9.886}, "sites": [["Cu", "4i", 0, 0, 0.268], ["Zr", "2b", 0.5, 0, 0], ["F", "8k", 0.1699, 0.1974, 0.6022], ["F", "8k", 0.2202, 0.1417, 0.8642]], "relaxed_in": "r²SCAN", "starting_structure": "a calculated one from the Alexandria database", "slab": {"atoms": 110, "thickness_A": 23.7, "surface_cell": {"a": 5.18, "b": 11.27, "gamma": 90.0}}}, "values": {"surface_energy_J_per_m2": 0.54, "ionisation_energy_eV": 8.19, "electron_affinity_eV": 6.1, "ionisation_energy_hse06_eV": 10.07, "electron_affinity_hse06_eV": 4.64, "gap_at_face_eV": 1.23, "filled_surface_states_above_valence_top_eV": 0.23, "empty_surface_states_below_conduction_bottom_eV": 0.63, "tensile_surface_stress_averaged_over_directions_N_per_m": 0.0, "outer_atoms_move_out_from_slab_middle_A": {"F": -0.21}, "moment_within_spheres_of_topmost_atoms_μB": {"Cu": 0.74}, "their_moment_within_spheres_in_the_crystal_μB": {"Cu": 0.77}}, "ground_state": {"method": "r²SCAN", "program": "dft", "energy_above_hull_meV_per_atom": 38, "magnetic_order": "antiferromagnetic"}, "notes_on_the_results": {"notes": ["Another cut of this face gives 0.65 J/m².", "The remaining notes are on the crystal's structure and ground state.", "Without a U, the gap in r²SCAN of a compound with moments on an open d shell can be several times too narrow."]}, "run_times": {"this_property": ["The learned potential PET-OMat, first guess at the structure, which DFT may not use (22 atoms): 9 s on 4 vCPUs (AMD EPYC).", "The learned potential PET-OMat, screening and relaxations of candidate slabs, 4 runs: from 2.1 min (at most 96 atoms, 1 face) to 5.8 min (at most 96 atoms, 11 faces) on 16 vCPUs, summing to 14 min.", "r²SCAN relaxation in a fixed cell, 10 runs (spin-polarised, cell with vacuum): from 44 s (44 atoms, 12 k-points, 6 steps) to 4.5 min (132 atoms, 4 k-points, 9 steps) on 16 vCPUs (AMD EPYC), summing to 21 min.", "r²SCAN single point, 15 runs (spin-polarised, cell with vacuum): from 15 s (44 atoms, 9 k-points) to 3.0 min (132 atoms, 8 k-points) on 16 vCPUs (AMD EPYC), summing to 14 min.", "r²SCAN single point, 3 runs (22 atoms, spin-polarised): from 34 s to 43 s (both of those: 48 k-points) on 4 vCPUs (AMD EPYC), summing to 1.9 min.", "r²SCAN single point with band energies, 5 runs (spin-polarised, cell with vacuum): from 99 s (66 atoms, 16 k-points, bands at 28 k-points) to 5.1 min (132 atoms, 8 k-points, bands at 13 k-points) on 16 vCPUs (AMD EPYC), summing to 18 min.", "r²SCAN single point with band energies (22 atoms, 32 k-points, bands at 1 k-point, spin-polarised): 28 s on 4 vCPUs (AMD EPYC).", "HSE06 single point with band energies (22 atoms, 32 k-points, bands at 1 k-point, spin-polarised): 56 s on 16 vCPUs (AMD EPYC).", "HSE06 single point, 5 runs (spin-polarised, cell with vacuum): from 2.5 min (44 atoms, 9 k-points) to 6.5 min (88 atoms, 3 k-points) on 16 vCPUs (AMD EPYC), summing to 23 min.", "Together these used 24 vCPU-hours.", "These runs were for 5 cuts of its faces together."]}}